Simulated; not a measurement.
{"formula": "C12H24CoN18O10", "space_group": "P-1", "property": "orbital make-up of the electronic states", "method": {"name": "r²SCAN+rVV10, with Löwdin's projections of the states", "program": "our DFT code", "known_error": "In our tests on 61 crystals, our DFT code and VASP agreed within 0.05 eV on a centre and 1 point on a share nine times in ten, but another choice of orbitals often changes a share by 10 to 60% of itself, and typically moves a centre by 0.1 eV, or by 0.3 for an early metal's d and 0.7 for a metal's p."}, "notes": ["Our DFT code projects the states on free atoms' orbitals, made orthogonal by Löwdin's method, and our own script averages over energy, so counts and shares are approximate.", "A shell's centre is the mean energy of the middle 80% of its filled states, over all its element's atoms, and its marks are the means around their 10% and 90% points. Its count includes its share of the bonds, so a formally empty shell has one too.", "Energies are from the valence-band top, and states are counted down to −12 eV. A shell may have gaps between its marks, so its centre is a mean and needn't be a level. Weight in a distant band can pull a mark far out, and the centre too.", "The shares of the highest filled and the lowest empty state are means over any states that are degenerate with them. Those within 0.3 eV can differ, since a flatter band nearby can outweigh that state.", "The rest of the states lies in shells that aren't named, such as most elements' outer s, or in no orbital, as between the atoms. Most metals' empty p shells aren't projected on, so their neighbours' counts and shares take in part of that weight.", "The remaining notes are on the crystal's structure and ground state.", "Without a U, the gap in r²SCAN+rVV10 of a compound with moments on an open d shell can be several times too narrow.", "r²SCAN+rVV10 can choose the wrong magnetic order, or give one to a crystal that really has none."], "caution": "Some of these results are doubtful; see the notes after them.", "structure": {"cell": {"a": 6.59, "b": 6.572, "c": 15.472, "alpha": 90.91, "beta": 94.13, "gamma": 111.18}, "sites": [["Co", "1a", 0, 0, 0], ["C", "2i", 0.0069, 0.2365, 0.4777], ["C", "2i", 0.0381, 0.9065, 0.6674], ["C", "2i", 0.1226, 0.0381, 0.8059], ["C", "2i", 0.2617, 0.8033, 0.4319], ["C", "2i", 0.3055, 0.299, 0.3906], ["C", "2i", 0.3883, 0.59, 0.6826], ["O", "2i", 0.1247, 0.5018, 0.1868], ["O", "2i", 0.1973, 0.322, 0.0447], ["O", "2i", 0.2643, 0.9149, 0.0285], ["O", "2i", 0.3691, 0.6312, 0.9289], ["O", "2i", 0.3711, 0.9392, 0.2056], ["N", "2i", 0.0564, 0.7281, 0.4467], ["N", "2i", 0.0876, 0.0603, 0.8773], ["N", "2i", 0.1232, 0.8786, 0.5911], ["N", "2i", 0.1766, 0.1781, 0.3243], ["N", "2i", 0.1857, 0.0199, 0.7294], ["N", "2i", 0.223, 0.3219, 0.4677], ["N", "2i", 0.2879, 0.5748, 0.7428], ["N", "2i", 0.4395, 0.8616, 0.411], ["N", "2i", 0.4809, 0.5946, 0.6106], ["H", "2i", -0.0156, 0.4763, 0.2095], ["H", "2i", 0.1578, 0.3898, 0.0958], ["H", "2i", 0.207, 0.6586, 0.1965], ["H", "2i", 0.2321, 0.428, 0.9986], ["H", "2i", 0.2906, 0.9628, 0.5875], ["H", "2i", 0.3296, 0.6086, 0.8666], ["H", "2i", 0.3089, 0.0311, 0.2359], ["H", "2i", 0.3238, 0.4174, 0.5197], ["H", "2i", 0.3125, 0.8217, -0.0088], ["H", "2i", 0.3222, 0.919, 0.0886], ["H", "2i", 0.5089, 0.9585, 0.2387], ["H", "2i", 0.4726, 0.3366, 0.0647]], "relaxed_in": "r²SCAN+rVV10", "starting_structure": "a measured one from the Crystallography Open Database"}, "values": {"filled_shells": {"Co 3d": {"electrons_per_atom": 7.2, "centre_eV": -1.8, "lower_mark_eV": -5.6, "upper_mark_eV": 0.0}, "C 2p": {"electrons_per_atom": 1.8, "centre_eV": -6.8, "lower_mark_eV": -10.6, "upper_mark_eV": -3.7}, "O 2p": {"electrons_per_atom": 5.0, "centre_eV": -5.31, "lower_mark_eV": -9.0, "upper_mark_eV": -2.6}, "N 2p": {"electrons_per_atom": 3.5, "centre_eV": -5.23, "lower_mark_eV": -10.2, "upper_mark_eV": -2.3}, "H 1s": {"electrons_per_atom": 0.4, "centre_eV": -8.59, "lower_mark_eV": -10.3, "upper_mark_eV": -5.8}}, "shares_within_0.3_eV_of_the_valence_band_top_percent": {"Co 3d": 89, "C 2p": 4, "N 2p": 3, "O 2p": 2, "H 1s": 1, "the rest": 1}, "shares_within_0.3_eV_of_the_conduction_band_bottom_percent": {"C 2p": 38, "N 2p": 29, "Co 3d": 28, "O 2p": 2, "the rest": 3}, "shares_of_the_highest_filled_state_percent": {"Co 3d": 88, "N 2p": 5, "C 2p": 5, "O 2p": 1, "the rest": 1}, "shares_of_the_lowest_empty_state_percent": {"Co 3d": 75, "C 2p": 12, "N 2p": 7, "O 2p": 4, "the rest": 1}, "other_spins_edge_below_the_valence_band_top_eV": 0.67, "other_spins_edge_above_the_conduction_band_bottom_eV": 0.14, "top_and_bottom_have_opposite_spins": false}, "ground_state": {"method": "r²SCAN+rVV10", "program": "our DFT code", "energy_above_hull_meV_per_atom": 145, "magnetic_order": "ferromagnetic", "kind_of_order_is_decided_in_this_method": false}, "notes_on_the_results": {"notes": ["What a shell has below the lowest energy that is counted, as in the 2s bands of N, O and F, is left out, so its count can be short. That limit may run through a band here, so the marks and centres of C 2p, N 2p and H 1s may depend on it.", "The remaining notes are on the crystal's structure and ground state.", "Its volume ends 7% smaller than in the measured structure from which it began. The calculation leaves out thermal and zero-point expansion.", "The magnetic order is undecided, since the lowest states are too close to rank with confidence."]}, "run_times": {"this_property": ["Our DFT code, r²SCAN+rVV10 single point with density of states (65 atoms, 48 k-points, 324-point k-mesh for the density of states, spin-polarised): 8.3 min on 16 vCPUs (Intel Xeon)."]}}